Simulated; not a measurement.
{"formula": "Pt3Cu2", "space_group": "P-3m1", "property": "plasma frequency and Fermi velocity", "method": {"name": "r²SCAN", "program": "The DFT code and BoltzTraP2 26.3.1", "known_error": "In our tests on 28 metals, its plasma frequencies missed the measured ones by 13% in the median and were mostly too high, most of all in the magnets Fe and FeSn, at 1.7 and 2.6 times the measured."}, "notes": ["BoltzTraP2 interpolated the bands from 294 irreducible k-points. The sums over the Fermi surface are at 300 K, without spin–orbit coupling. The plasma frequency is Drude's, unscreened. All electrons are taken to have one mean free path λ, which isn't calculated. Correlations that make electrons heavier are left out."], "caution": "The crystal's structure or ground state is in some doubt; see the notes after the results.", "structure": {"cell": {"a": 2.712, "c": 10.993}, "sites": [["Pt", "1a", 0, 0, 0], ["Pt", "2d", "1/3", "2/3", 0.387], ["Cu", "2d", "1/3", "2/3", 0.8061]], "relaxed_in": "r²SCAN", "starting_structure": "a calculated one from the Alexandria database"}, "values": {"plasma_frequency_eV": 7.19, "rms_fermi_velocity_1e5_m_per_s": 6.12, "resistivity_times_mean_free_path_1e-16_ohm_m2": 6.6, "lowest_plasma_frequency_eV": 5.2, "highest_plasma_frequency_eV": 8.01, "resistivity_times_mean_free_path_along_best_axis_1e-16_ohm_m2": 5.63, "resistivity_times_mean_free_path_along_worst_axis_1e-16_ohm_m2": 10.0}, "ground_state": {"method": "r²SCAN", "program": "dft", "energy_above_hull_meV_per_atom": 31, "magnetic_order": "none"}, "notes_on_the_results": {"notes": ["The plasma frequency is 8.01 eV in the ab plane and 5.20 along c, with a root mean square of 7.19. On their own k-mesh, these sums have 0.74 states per eV and atom at the Fermi level.", "The resistivity times λ is 5.63 × 10⁻¹⁶ Ω m² in the ab plane and 10.0 along c, with a harmonic mean of 6.60.", "The remaining notes are on the crystal's structure and ground state.", "Another structure of this formula, one from Alexandria in space group R-3m, lies 13 meV per atom below the crystal."]}, "run_times": {"this_property": ["r²SCAN single point with band energies, 3 runs (5 atoms, 900 k-points): from 12 s (bands at 147 k-points) to 13 s (bands at 320 k-points) on 4 vCPUs, summing to 38 s.", "BoltzTraP2, band interpolation and Boltzmann transport, 2 runs (5 atoms, 10 bands): 12 s (294 irreducible k-points) and 13 s (147 irreducible k-points) on 4 vCPUs (AMD EPYC).", "Together these used 4.2 vCPU-minutes."]}}